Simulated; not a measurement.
{"material": "amorphous B₄₃N₂₇Si₁₆H₁₄ at 2.610 g/cm³", "family": "covalent amorphous films", "design": {"base": "B", "second": "Si", "second_percent": 16, "third": "N", "third_percent": 27, "fourth": "H", "fourth_percent": 14, "packing": 96}, "nominal_atomic_percent": {"B": 43.0, "H": 14.0, "N": 27.0, "Si": 16.0}, "method": "One cell of this glass, which learned potentials quenched from the melt and DFT then relaxed. One cell's values scatter about the glass's. Springs hindered gas molecules from forming while it was hot, and where there is Si they also hinder any O from bonding to C or H. The density is an input. So fast a quench leaves far more dangling bonds than a real film has, and the composition may really crystallise or unmix. VASP then calculated the cells in r²SCAN+rVV10 at one k-point, without spin. A cell counts as relaxed if no force is over 0.15 eV/Å. A learned potential proposes how the ions follow a strain or a field, and directions in which it slides are pinned. That can leave one cell's modulus a fifth too high. The moduli are Voigt's averages, an upper bound. Neighbours are counted within 0.4 Å of the sum of their covalent radii but not across four-membered rings, and their means are over the atoms other than hydrogen. The mean bond length averages each kind of bond's median, and leaves out bonds to hydrogen. The formation energy is from the elements' crystals and molecules, whose runs had their own cutoff and k-meshes, with no correction. The electrons' responses are plain r²SCAN's. The spectrum is of independent electrons on a finer mesh, with the empty bands raised by HSE06's shift. The index is at 633 nm, from ε∞ in a finite field, with that spectrum's dispersion. A defect's absorption can pull a cell's index below √ε∞.", "check_against_measurements": {"summary": "Against measurements on deposited films, at their measured densities, this method's mean error, and its root-mean-square error in a change, were: Young's modulus 15% high and 31% (9 cases, and 4 with no value); index 31% high and 76% (10 cases, and 7 with no value); dielectric constant κ 4% low and 23% (13 cases, and 1 with no value). Over amorphous materials of all sorts, they were 1% high and 2% for 50 bond lengths, and 1% high and 13% for 53 coordination numbers. The index did no better than predicting no change. No formation energy or thermal conductivity was compared.", "properties": {"Young's modulus": {"bar": "missed, with an error in a change of 31%, against a bar of 22% and 143% for predicting no change", "least_change_taken_as_resolved": "37%"}, "dielectric constant κ": {"bar": "missed, with an error in a change of 23%, against a bar of 15% and 40% for predicting no change", "least_change_taken_as_resolved": "27%"}, "mean bond length": {"bar": "missed, with an error in a change of 2.7% among films, against a bar of 2% and 22% for predicting no change", "least_change_taken_as_resolved": "4%"}, "mean coordination number": {"bar": "missed, with an error in a change of 13% (15% among films), against a bar of 10% and 69% for predicting no change", "least_change_taken_as_resolved": "17%"}}, "failed": {"refractive index": "an error in a change of 76%, against a bar of 3.5% and 18% for predicting no change"}}, "atoms_in_the_cell": {"B": 47, "H": 15, "N": 30, "Si": 18}, "density_g_per_cm3": 2.61, "youngs_modulus_gpa": 233.834, "mean_coordination": 4.0, "mean_bond_length_angstrom": 1.709, "formation_energy_ev_per_atom": -0.429, "pressure_gpa": 11.278, "bulk_modulus_gpa": 160.882, "shear_modulus_gpa": 92.957, "hse06_gap_between_levels_at_gamma_ev": 1.435, "failures": ["It gave no response to a field. Its ε∞ was very uneven or far too large, as a level in the gap can make it, and is left out."], "structure_from_the_learned_potential": {"cubic_cell_side_angstrom": 9.732, "positions_angstrom": {"B": [[9.463, 7.386, 9.271], [4.097, 0.89, 0.972], [4.387, 0.42, 4.635], [7.88, 6.738, 7.988], [1.183, 8.266, 6.875], [0.805, 7.761, 2.081], [2.549, 1.711, 3.328], [4.67, 7.745, 4.081], [8.065, 0.59, 4.511], [0.36, 5.4, 3.241], [2.678, 1.217, 8.915], [9.366, 1.676, 4.708], [4.663, 8.326, 1.677], [0.477, 0.5, 2.579], [0.931, 5.987, 9.264], [7.97, 4.602, 4.018], [9.323, 8.991, 6.677], [1.788, 5.862, 7.761], [2.648, 6.67, 3.191], [1.415, 6.681, 6.124], [8.374, 7.442, 6.396], [0.701, 5.201, 6.534], [1.236, 5.45, 1.163], [2.539, 4.24, 2.908], [8.93, 0.807, 6.108], [8.529, 8.816, 1.358], [0.274, 8.772, 8.245], [6.318, 5.103, 0.963], [8.759, 5.432, 7.094], [4.343, 6.272, 1.843], [8.503, 1.581, 1.237], [2.486, 9.023, 3.422], [0.45, 4.772, 8.137], [9.379, 6.162, 5.539], [1.449, 7.512, 8.56], [6.276, 6.455, 8.347], [4.582, 5.35, 4.199], [8.87, 3.87, 1.842], [0.164, 7.792, 5.586], [8.618, 6.226, 1.277], [8.953, 5.696, 8.851], [6.454, 0.25, 1.795], [8.331, 8.367, 7.97], [6.646, 7.405, 2.022], [6.939, 2.686, 2.606], [5.731, 4.016, 4.233], [4.484, 2.702, 2.593]], "H": [[2.791, 3.366, 7.454], [2.114, 8.919, 6.445], [5.615, 5.068, 3.455], [9.162, 2.858, 4.639], [0.601, 0.066, 8.719], [2.376, 6.627, 5.448], [5.667, 7.077, 9.163], [0.203, 0.278, 0.366], [6.822, 4.144, 0.472], [3.644, 1.921, 8.546], [7.133, 1.364, 4.315], [7.35, 7.569, 5.665], [8.305, 5.002, 9.555], [5.63, 2.397, 9.201], [0.26, 8.257, 4.511]], "N": [[6.947, 4.292, 4.971], [8.98, 5.616, 4.198], [1.415, 6.518, 2.44], [9.22, 0.754, 3.606], [3.31, 3.002, 3.45], [2.163, 4.174, 1.396], [4.199, 2.35, 1.202], [3.174, 7.84, 3.735], [7.242, 8.742, 1.872], [3.116, 0.518, 3.879], [1.453, 1.652, 2.449], [4.961, 6.554, 4.93], [7.163, 1.544, 1.735], [9.538, 5.155, 1.759], [9.242, 0.325, 1.114], [9.253, 2.79, 1.037], [5.064, 9.724, 1.599], [7.192, 6.21, 1.452], [3.721, 7.472, 1.054], [4.912, 5.1, 1.151], [1.304, 4.376, 3.696], [3.502, 5.518, 3.109], [9.309, 7.595, 1.149], [3.095, 0.245, 0.222], [5.228, 9.018, 4.585], [1.536, 2.051, 9.316], [5.694, 2.914, 3.231], [7.898, 3.741, 2.827], [5.313, 7.331, 2.566], [1.264, 8.958, 2.622]], "Si": [[1.498, 3.9, 5.332], [0.529, 2.831, 8.16], [8.269, 2.092, 7.401], [1.242, 2.64, 1.118], [1.132, 1.757, 6.14], [7.412, 4.072, 6.588], [3.324, 4.6, 8.085], [3.795, 3.613, 5.177], [3.763, 3.928, 0.509], [6.729, 9.247, 5.459], [2.952, 0.635, 7.013], [6.113, 1.807, 7.95], [6.545, 9.318, 7.818], [4.899, 6.573, 6.606], [5.574, 4.724, 7.765], [4.751, 1.783, 6.076], [4.406, 8.484, 7.638], [3.034, 8.304, 9.458]]}}, "structure_relaxed_by_dft": {"cubic_cell_side_angstrom": 9.732, "positions_angstrom": {"B": [[9.442, 7.351, 9.235], [4.134, 0.883, 0.983], [4.382, 0.425, 4.633], [7.954, 6.797, 8.107], [1.222, 8.228, 6.884], [0.82, 7.764, 2.022], [2.534, 1.711, 3.306], [4.642, 7.741, 4.047], [8.133, 0.522, 4.517], [0.337, 5.384, 3.239], [2.731, 1.31, 8.914], [9.358, 1.731, 4.716], [4.648, 8.322, 1.682], [0.484, 0.513, 2.569], [0.938, 5.957, 9.252], [7.938, 4.614, 4.022], [9.374, 9.008, 6.688], [1.79, 5.862, 7.737], [2.641, 6.665, 3.154], [1.421, 6.651, 6.084], [8.42, 7.429, 6.425], [0.707, 5.181, 6.513], [1.228, 5.437, 1.15], [2.526, 4.237, 2.884], [8.935, 0.83, 6.123], [8.517, 8.814, 1.348], [0.333, 8.768, 8.254], [6.326, 5.069, 1.025], [8.773, 5.453, 7.083], [4.353, 6.259, 1.814], [8.48, 1.58, 1.256], [2.484, 9.029, 3.394], [0.46, 4.747, 8.12], [9.391, 6.16, 5.541], [1.441, 7.492, 8.59], [6.327, 6.638, 8.509], [4.576, 5.337, 4.144], [8.815, 3.878, 1.831], [0.195, 7.789, 5.581], [8.601, 6.249, 1.412], [8.94, 5.632, 8.813], [6.452, 0.233, 1.844], [8.36, 8.413, 7.945], [6.641, 7.401, 2.053], [6.918, 2.665, 2.642], [5.716, 3.979, 4.273], [4.499, 2.668, 2.627]], "H": [[2.957, 3.408, 7.366], [2.176, 8.834, 6.496], [5.599, 5.021, 3.424], [9.104, 2.911, 4.681], [0.68, 0.059, 8.716], [2.375, 6.585, 5.394], [5.821, 7.25, 9.388], [0.158, 0.302, 0.323], [6.848, 4.134, 0.502], [3.613, 2.173, 8.78], [7.12, 1.266, 4.388], [7.388, 7.484, 5.709], [8.293, 4.922, 9.488], [5.569, 2.302, 9.217], [0.28, 8.262, 4.506]], "N": [[6.926, 4.309, 4.991], [8.958, 5.63, 4.195], [1.428, 6.524, 2.374], [9.25, 0.815, 3.597], [3.295, 3.003, 3.428], [2.154, 4.16, 1.373], [4.247, 2.331, 1.245], [3.164, 7.845, 3.698], [7.253, 8.727, 1.918], [3.117, 0.524, 3.855], [1.454, 1.655, 2.419], [4.91, 6.535, 4.895], [7.144, 1.536, 1.757], [9.513, 5.152, 1.756], [9.209, 0.324, 1.089], [9.214, 2.799, 1.045], [5.066, 9.704, 1.634], [7.189, 6.2, 1.5], [3.748, 7.461, 1.005], [4.916, 5.059, 1.161], [1.291, 4.392, 3.677], [3.485, 5.504, 3.087], [9.287, 7.585, 1.123], [3.154, 0.275, 0.179], [5.217, 9.012, 4.554], [1.469, 2.007, 9.305], [5.685, 2.847, 3.312], [7.849, 3.756, 2.826], [5.301, 7.313, 2.563], [1.254, 8.962, 2.583]], "Si": [[1.44, 3.858, 5.296], [0.486, 2.782, 8.141], [8.185, 2.095, 7.443], [1.206, 2.642, 1.092], [1.136, 1.704, 6.144], [7.418, 4.107, 6.612], [3.374, 4.624, 8.09], [3.739, 3.618, 5.136], [3.764, 3.86, 0.5], [6.746, 9.223, 5.367], [3.014, 0.724, 7.013], [6.036, 1.724, 7.953], [6.543, 9.267, 7.712], [4.781, 6.586, 6.552], [5.643, 4.93, 7.821], [4.754, 1.826, 6.039], [4.35, 8.512, 7.564], [3.053, 8.323, 9.433]]}}, "run_times": ["melt and quenches on learned NEPs in LAMMPS, and an anneal on PET-MAD-S 1.6, 6 runs (110 to 114 atoms): 5,798 to 7,456 s each on 4 vCPUs (AMD EPYC).", "r²SCAN+rVV10 relaxation in VASP, 6 runs (110 to 114 atoms): 341 to 642 s each on 16 vCPUs (AMD EPYC, Intel Xeon).", "r²SCAN response to a field in VASP, 4 runs (110 to 114 atoms): 340 to 782 s each on 16 vCPUs (AMD EPYC, Intel Xeon).", "r²SCAN+rVV10 force constants in VASP, 4 runs (110 to 114 atoms): 412 to 802 s each on 16 vCPUs (AMD EPYC).", "r²SCAN+rVV10 elastic constants in VASP, 6 runs (110 to 114 atoms): 509 to 1,185 s each on 16 vCPUs (AMD EPYC, Intel Xeon).", "HSE06 levels in VASP, 4 runs (110 to 114 atoms): 43 to 94 s each on 16 vCPUs (AMD EPYC, Intel Xeon).", "r²SCAN optical spectrum in VASP, 4 runs (110 to 114 atoms): 175 to 347 s each on 16 vCPUs (AMD EPYC, Intel Xeon)."]}